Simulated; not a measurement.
{"formula": "La5AgZn4", "space_group": "P4/mmm", "property": "relaxed structure and formation energy", "method": {"name": "r²SCAN", "program": "dft", "known_error": "On alloys and other crystals with few anions or none in our tests, it missed measured formation enthalpies by 0.05 eV per atom and volumes by 1.5% on average. Its competing phases and elements may have used any of our builds. Put on one zero, their energies agreed within 0.13 meV per atom in nine of ten, but about one magnetic run in fifty ended in another state."}, "notes": ["A learned potential took the relaxation's first steps, and DFT finished it. No distortion of lower symmetry was looked for, except any that an order of spins or orbitals brings, so the crystal may be unstable against one.", "The hull is built from a list of measured and predicted phases of these elements, in the same method. Most of those were relaxed by a learned potential and then loosely by DFT, which in a few left the potential's cell as it was.", "In our tests the cohesive energies of 22 transition metals missed by 0.4 eV per atom on average, and a compound carries its elements' errors in proportion.", "The states at the Fermi level are averaged over about 0.1 eV.", "A label such as La1 counts that element's sites, in the structure's order.", "The formation energy is relative to double hcp La, fcc Ag and hcp Zn.", "Our list of phases has no other structure of this formula, so none was compared."], "caution": "Some of these results are doubtful; see the notes after them.", "structure": {"cell": {"a": 3.772, "c": 18.76}, "sites": [["La", "1a", 0, 0, 0], ["La", "2g", 0, 0, 0.1988], ["La", "2g", 0, 0, 0.3953], ["Ag", "1d", 0.5, 0.5, 0.5], ["Zn", "2h", 0.5, 0.5, 0.1], ["Zn", "2h", 0.5, 0.5, 0.2966]], "relaxed_in": "r²SCAN", "before_relaxation": {"source": "a calculated one from the Alexandria database", "space_group": "P4/mmm", "cell": {"a": 3.792, "c": 18.7}, "sites": [["La", "1a", 0, 0, 0], ["La", "2g", 0, 0, 0.1999], ["La", "2g", 0, 0, 0.3954], ["Ag", "1d", 0.5, 0.5, 0.5], ["Zn", "2h", 0.5, 0.5, 0.1008], ["Zn", "2h", 0.5, 0.5, 0.2964]]}}, "values": {"formation_energy_eV_per_atom": -0.319, "energy_above_hull_meV_per_atom": 0, "cohesive_energy_eV_per_atom": 3.16, "band_gap_eV": 0.0, "states_at_fermi_level_per_eV_per_atom": 0.92, "unenhanced_sommerfeld_coefficient_mJ_per_K2_per_mol_of_atoms": 2.17, "density_g_per_cm3": 6.62, "volume_Å3_per_atom": 26.69, "magnetic_order": "ferrimagnetic", "kind_of_order_is_decided_in_this_method": false, "net_moment_μB_per_formula_unit": 0.17, "dimensions_of_bonding": 3, "is_polar": false, "nearest_neighbours_Å": {"La–Zn": 3.24, "La–Ag": 3.31}, "neighbours": {"La1": "8 Zn at 3.26 Å and 6 La (2 at 3.73 and 4 at 3.77 Å)", "La2": "8 Zn (4 at 3.24 and 4 at 3.25 Å) and 6 La (1 at 3.69, 1 at 3.73 and 4 at 3.77 Å)", "La3": "4 Zn at 3.25 Å, 4 Ag at 3.31 Å and 6 La (1 at 3.69, 4 at 3.77 and 1 at 3.93 Å)", "Ag": "8 La at 3.31 Å and 4 Ag at 3.77 Å", "Zn1": "8 La (4 at 3.25 and 4 at 3.26 Å)", "Zn2": "8 La (4 at 3.24 and 4 at 3.25 Å)"}, "shortest_distances_of_other_pairs_Å": {"Zn–Zn": 3.69, "Ag–Zn": 3.82}, "lowest_mixture_of_other_formulas": [{"formula": "La4AgZn3", "space_group": "P4/mmm", "share_of_atoms": 0.8, "formation_energy_eV_per_atom": -0.316, "structure_is_from": "Alexandria"}, {"formula": "LaZn", "space_group": "Pm-3m", "share_of_atoms": 0.2, "formation_energy_eV_per_atom": -0.329, "structure_is_from": "the Materials Project"}], "energy_above_that_mixture_meV_per_atom": 0}, "notes_on_the_results": {"notes": ["The relaxed crystal is itself among the listed phases, one from Alexandria.", "The magnetic order is undecided, since the lowest states are too close to rank with confidence. DFT often gives a metal weak moments that the real one lacks, so this one's may not be real."]}, "run_times": {"relaxation_and_ground_state": ["The learned potential PET-MAD, first guess at the structure, which DFT may not use (10 atoms): 9 s on 4 vCPUs (Intel Xeon).", "r²SCAN single point, 8 runs (10 atoms): from 11 s (128 k-points, light settings) to 67 s (128 k-points, spin-polarised, light settings) on 4 vCPUs (AMD EPYC), summing to 3.9 min.", "r²SCAN single point, 3 runs (spin-polarised): from 24 s (10 atoms, 324 k-points) to 39 s (20 atoms, 81 k-points, light settings) on 16 vCPUs (AMD EPYC), summing to 1.7 min.", "r²SCAN relaxation (10 atoms, 144 k-points, spin-polarised, 4 steps): 27 s on 16 vCPUs (AMD EPYC).", "r²SCAN single point with band energies (10 atoms, 324 k-points, bands at 111 k-points, spin-polarised): 28 s on 16 vCPUs (AMD EPYC).", "Together these used 58 vCPU-minutes."]}}